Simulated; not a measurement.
{"defect": "interstitial H", "place": "1.9 Å into the amorphous GeO₂ from interface 2, Ge(001) under GeO₂", "stack": "GeO₂ on Ge(001)", "series": ["interstitial H in a stack of GeO₂ on Ge(001), by its depth at interface 2, Ge(001) under GeO₂"], "model": "The clean cell has 193 atoms and is 11.4 × 11.4 Å in the plane. It repeats 18 Å of Ge and 11 Å of amorphous GeO₂, with no vacuum. In the plane the Ge has r²SCAN's lattice constant (a = 5.677 Å). The film is one small, fully bonded network of about 3.6 g/cm³, which stands in for the glass. The channel's atoms with one, two and three bonds to O number 4, 4 and 0 at interface 1, and 1, 4 and 3 at interface 2. The cell is one of 48 networks that were annealed by switching bonds under a model of springs, with six H atoms on chosen sorts of site. The learned potential PET-MAD relaxed the lowest, and r²SCAN chose among eight for a low energy, a clean gap, a small field in the channel and a usual density. The cell was aged until 47 anneals and pushes with PET-MAD proposed nothing that r²SCAN put 0.01 eV lower. r²SCAN then relaxed its atoms and its period. A real interface has many local structures, and this is only one.", "method": "Plane-wave PAW DFT in our DFT code, with waves that fade out about a cutoff of 510 eV and end at 561, the one k-point (¼, ¼, ¼) and 0.01 eV of Gaussian smearing. The meta-GGA r²SCAN and the screened hybrid HSE06 each relaxed all the atoms, at a fixed lattice. The learned potential PET-MAD, which knows no charge, relaxed 68 starts near this site and proposed 32 forms. Rough neutral single points, and then the relaxed states' orbitals, suggested which charges could be stable with the Fermi level between about -1.6 and 2.0 eV on HSE06's scale below. No charge past ±4 was tried, nor past ±2 in a cell that differs from the clean one only by an O atom or an added H. r²SCAN relaxed the likeliest forms, and some that were built by rule, with the charge +1, 0 or −1. In each charge that it held, it also relaxed any new form among the lowest two that another learned potential found from those forms and 32 or more distortions. That search had two rounds, whose starts and forms are counted together, repeats included. The second had more and other distortions, and handed up to twice as many forms to r²SCAN. HSE06 relaxed the lowest of them and further starts, with the charge +1 or −1. Each charge's lowest state was then solved again, in every functional, with a free spin and a search for lower electronic states. A charge counts only if it stays at the defect. Its periodic images are removed by this study's own solution of Komsa and Pasquarello's model, with a Gaussian charge and a fitted dipole between layers of calculated permittivity, lined up at the far atoms. As a check, HSE06 relaxed each state again in a cell of twice the area, without that search. A layer's band edges are calculated apart, in the same functional on a k-mesh, and lined up by the potential at its inner atoms. They are the bulk material's, and lack a thin layer's confinement, though a monolayer's are those of the lone sheet. A crystal's have r²SCAN's shift from spin–orbit coupling, which nothing else has, and a glass's lie in the tails of its bands. No energy has vibrations or temperature.", "known_errors": "Against 10 measured levels of dangling bonds at Si and SiC under SiO₂, HSE06 was 0.58 eV off on average (28% of the gap). That failed our check, as it did no better between like cases than predicting no change. On Si its +1/0 levels were on average 0.31 eV too low (28%), and its 0/−1 levels 0.13 eV too high (12%). On SiC those of a C adatom over a second-layer C, which may not be the measured centre, were 2.01 eV too high (62%). Against 46 measured levels of main-group defects in bulk crystals, placed in the middle of such stacks' channels, HSE06 gave a value for 43, and was 0.13 eV off on average (7% of the gap). That missed our marks, but beat predicting no change between like cases. Against 24 measured levels of transition metals placed likewise, HSE06 was 0.18 eV off on average (13% of the gap). That passed our check. Against 9 measured levels in insulators, which are less surely assigned, HSE06 gave a value for 7, and was 0.54 eV off on average (8% of the insulator's calculated gap), mostly too low. That missed our marks, but beat predicting no change between like cases. Against 36 measured valence offsets at insulators, HSE06 was 0.73 eV off on average (36% of their size), mostly too low. That missed our marks, but beat predicting no change between like cases. HSE06's isotropic hyperfine couplings were a median of 22% from 9 measured ones. That missed our marks, but beat predicting no change between like cases. This stack's HSE06 barrier for holes from Ge into amorphous GeO₂, as a mean over its interfaces, is 0.64 eV (16%) under the median of 3 laboratories' measurements, which span 0.9 eV. A 4×4 k-mesh moved r²SCAN's formation energies of seven defects by up to 0.03 eV (about 1%) in a stack on Si that is 12 Å wide, and a Si vacancy's by 0.18 eV (about 5%) in one of 11 Å. The search for forms had one round unless the method says two, and it can miss a lower one, above all in a glass. After one round, a harder search put some charge over 0.1 eV lower in r²SCAN in 18 of 70 random defects, by 0.55 eV on average (19% of those formation energies) and up to 1.3. After two, a third round did so in 8 of 50 others, by 0.47 eV on average (23% of those formation energies) and up to 1.0. A state with fewer than two unpaired electrons had our DFT code's light search for lower electronic states, and its standard one lowered none of 180 such states. In 139 defects, VASP's r²SCAN levels on the same structures differed by 0.02 eV on average (0.8% of the first layer's HSE06 gap).", "notes": ["In HSE06's charge −1 the defect's rebonding has left Ge7 short of a bond, about 5 Å away and 1.0 Å into the Ge from interface 2, Ge(001) under GeO₂. A carrier on such an atom counts as staying at the defect, but the place given and the model of the images don't follow it there. ", "The defect may have further levels in its own layer's wider gap, since a charge whose orbital lies in the bands of Ge can't be kept on it here.", "At a level outside the gap of Ge, one of the two charges would in time give its carrier to those bands. It stays at the defect here, since this thin cell's gap is wider or its own atoms hold it."], "conventions": "Edges, levels and orbitals count from each functional's own valence edge of Ge, where that layer comes nearest to the defect. A formation energy has the Fermi level there, and exchanges atoms with H₂ molecules. Atoms keep their numbers in the clean stack. The near atoms' places count from the defect's centre, with z across the layers. Each is at its periodic image nearest that, so a bond may cross the cell's edge. An IAO charge is an atom's charge in our DFT code's intrinsic atomic orbitals. A distortion includes any shift of whole layers against each other, which so small a cell can exaggerate.", "band_edges_eV": {"HSE06": {"Ge": {"valence": 0.0, "conduction": 0.67}, "amorphous GeO₂": {"valence": -3.23, "conduction": 1.96}}, "HISS": {"Ge": {"valence": 0.0, "conduction": 0.93}, "amorphous GeO₂": {"valence": -3.72, "conduction": 2.57}}, "TASK": {"Ge": {"valence": 0.0, "conduction": 0.73}, "amorphous GeO₂": {"valence": -2.82, "conduction": 2.41}}, "r²SCAN": {"Ge": {"valence": 0.0, "conduction": 0.26}, "amorphous GeO₂": {"valence": -2.54, "conduction": 1.4}}, "G₀W₀ from HSE06, in the bulk crystal, on HSE06's scale, with no like correction to the defect's levels": {"known_error": "G₀W₀'s edges aren't shown to be better than the hybrids'.", "Ge": {"valence": -0.51, "conduction": 0.27}}}, "lowest held charges as the Fermi level rises through the gap of Ge": {"HSE06": ["+1"], "HISS": ["+1"], "TASK": ["+1", "−1"], "r²SCAN": ["+1"]}, "charge_transition_levels": [{"charges": "+1/−1", "eV": {"HSE06": 0.82, "HISS": 0.98, "TASK": 0.46, "r²SCAN": 0.6}, "against Ge": {"over the conduction edge": ["HSE06", "HISS", "r²SCAN"], "in the gap": ["TASK"]}, "in_HSE06": {"both_charges_can_be_the_lowest": true, "note": "The two charges differ in their bonds, so the distortion and any relaxation energy include that rebonding, which may have a barrier.", "from the edges of Ge, eV": {"over_valence": 0.82, "under_conduction": -0.16}, "from the edges of amorphous GeO₂, eV": {"over_valence": 4.05, "under_conduction": 1.14}, "eV in a cell of twice the area": 0.84}}], "charge_states": [{"charge": "+1", "formation_energy_eV": {"HSE06": -0.39, "HISS": -0.37, "r²SCAN": -0.19}, "in_HSE06": {"net_spin_moment_mu_B": 0, "atoms": [{"atom": "H194", "bonds_angstrom": {"O176": 0.982}, "iao_charge": 0.39}, {"atom": "Ge7", "bonds_angstrom": {"O174": 1.775, "O173": 1.885, "Ge15": 2.46, "Ge16": 2.525}, "bond_angles_degrees": [92.9, 105.8, 105.8, 108.5, 114.6, 129.0], "iao_charge": 0.86, "iao_charge_in_the_clean_stack": 0.39}, {"atom": "Ge111", "bonds_angstrom": {"O184": 1.764, "O176": 2.075, "O173": 2.119}, "bond_angles_degrees": [85.4, 91.0, 95.1], "iao_charge": 0.9, "iao_charge_in_the_clean_stack": 1.27}], "new_bonds_angstrom": {"Ge7–O173": 1.88, "O176–H194": 0.98}, "broken_bonds_angstrom": {"Ge7–Ge111": 3.58}, "largest_move_of_a_host_atom_angstrom": {"within 5 Å": 1.34, "beyond": 0.46}, "included_correction_for_periodic_images_eV": 0.12, "near_atoms_angstrom": {"H194": [0.0, 0.0, 0.0], "O176": [-0.45, -0.32, 0.81], "O153": [1.26, 0.58, -1.23], "Ge100": [0.77, -1.48, 1.6], "O149": [1.83, -1.68, 0.2], "Ge111": [-2.4, 0.38, 0.74], "Ge116": [2.64, -0.34, -0.58], "Ge110": [0.64, 2.11, -1.89], "O191": [0.18, 3.04, -0.46], "O173": [-1.61, 2.17, 1.55], "O193": [-0.9, 1.79, -2.71], "O160": [-0.16, -2.92, 1.92], "O168": [3.56, 0.52, 0.62], "O184": [-2.84, -0.2, 2.34], "Ge113": [-1.35, 3.43, 0.26], "H104": [0.89, -3.61, -0.91], "Ge6": [1.96, -0.57, 3.48], "Ge7": [-0.85, 2.4, 3.26], "O174": [0.41, 3.49, 2.66], "Ge16": [0.33, 0.7, 4.71], "Ge15": [-2.53, 3.47, 4.71]}}, "change of HSE06's formation energy in a cell of twice the area, eV": -0.03, "higher_forms_without_the_electronic_search": {"HSE06": [{"eV_higher": 0.19, "net_spin_moment_mu_B": 0, "new_bonds_angstrom": {"Ge7–O173": 1.99, "Ge111–H194": 1.51}, "broken_bonds_angstrom": {"Ge7–Ge111": 3.28}}], "r²SCAN": [{"eV_higher": 0.16, "net_spin_moment_mu_B": 0, "new_bonds_angstrom": {"Ge7–O173": 1.99, "Ge111–H194": 1.51}, "broken_bonds_angstrom": {"Ge7–Ge111": 3.28}}, {"eV_higher": 0.25, "net_spin_moment_mu_B": 0, "new_bonds_angstrom": {"Ge7–O173": 1.99, "Ge111–H194": 1.51}, "broken_bonds_angstrom": {"Ge7–Ge111": 3.29}}, {"eV_higher": 0.37, "net_spin_moment_mu_B": 0, "new_bonds_angstrom": {"O160–H194": 0.99}}, {"eV_higher": 0.41, "net_spin_moment_mu_B": 0, "new_bonds_angstrom": {"O153–H194": 1.01}}]}}, {"charge": "−1", "formation_energy_eV": {"HSE06": 1.26, "HISS": 1.6, "r²SCAN": 1.0}, "in_HSE06": {"net_spin_moment_mu_B": 0, "atoms": [{"atom": "H194", "bonds_angstrom": {"Ge111": 1.514}, "iao_charge": -0.08}, {"atom": "Ge7", "bonds_angstrom": {"O174": 1.813, "Ge16": 2.584, "Ge15": 2.588}, "bond_angles_degrees": [91.1, 98.0, 106.7], "iao_charge": 0.38, "iao_charge_in_the_clean_stack": 0.39}, {"atom": "Ge111", "bonds_angstrom": {"H194": 1.514, "O184": 1.749, "O173": 1.75, "O176": 1.751}, "bond_angles_degrees": [102.7, 107.4, 109.2, 109.8, 113.4, 113.7], "iao_charge": 1.38, "iao_charge_in_the_clean_stack": 1.27}], "new_bonds_angstrom": {"Ge111–H194": 1.51}, "broken_bonds_angstrom": {"Ge7–Ge111": 3.52}, "largest_move_of_a_host_atom_angstrom": {"within 5 Å": 1.46, "beyond": 0.73}, "included_correction_for_periodic_images_eV": -0.08, "near_atoms_angstrom": {"O176": [-0.72, -0.27, 1.49], "O153": [1.29, 0.62, -1.55], "O149": [1.52, -1.49, 0.24], "Ge100": [0.6, -1.41, 1.73], "Ge111": [-2.3, 0.01, 0.79], "Ge116": [2.45, -0.26, -0.58], "H194": [-2.66, -0.97, -0.31], "O173": [-2.39, 1.64, 0.16], "Ge110": [0.54, 2.13, -2.01], "O191": [0.05, 2.95, -0.54], "O168": [3.42, 0.64, 0.56], "O160": [-0.13, -3.01, 1.93], "Ge113": [-1.63, 3.19, -0.04], "O193": [-0.97, 1.88, -2.95], "H104": [0.8, -3.44, -1.13], "Ge7": [-0.74, 2.33, 2.92], "O184": [-3.45, 0.04, 2.1], "Ge6": [1.92, -0.58, 3.56], "O174": [0.62, 3.52, 2.74], "Ge16": [0.34, 0.83, 4.73], "Ge15": [-2.38, 3.33, 4.65]}}, "change of HSE06's formation energy in a cell of twice the area, eV": 0.01, "higher_forms_without_the_electronic_search": {"r²SCAN": [{"eV_higher": 0.05, "net_spin_moment_mu_B": 0, "new_bonds_angstrom": {"Ge111–H194": 1.51}, "broken_bonds_angstrom": {"Ge7–Ge111": 3.49}}, {"eV_higher": 0.12, "net_spin_moment_mu_B": 0, "new_bonds_angstrom": {"Ge100–H194": 1.5}, "broken_bonds_angstrom": {"Ge6–Ge100": 3.5}}, {"eV_higher": 0.3, "net_spin_moment_mu_B": 0, "new_bonds_angstrom": {"O176–H194": 0.98}, "broken_bonds_angstrom": {"Ge111–O176": 3.3}}, {"eV_higher": 0.38, "net_spin_moment_mu_B": 0, "new_bonds_angstrom": {"Ge110–H194": 1.52}}, {"eV_higher": 0.47, "net_spin_moment_mu_B": 0, "new_bonds_angstrom": {"H104–H194": 0.74}, "broken_bonds_angstrom": {"Ge103–H104": 5.31}}, {"eV_higher": 0.78, "net_spin_moment_mu_B": 0, "new_bonds_angstrom": {"Ge116–H194": 1.57}}, {"eV_higher": 0.85, "net_spin_moment_mu_B": 0, "new_bonds_angstrom": {"Ge108–H194": 1.54}}]}}], "charges_tried_and_not_held": {"r²SCAN": {"0": "an electron lay in the stack's own empty states, wholly or in part"}}, "agreement_of_the_functionals": {"formation_energies_of_one_sign": "2 of 2"}, "run_times": ["r²SCAN relaxation in our DFT code, 28 runs (193 to 194 atoms): 119 to 820 s each on 16 vCPUs (AMD EPYC, AMD EPYC 9755, Intel Xeon, Intel Xeon 6975P-C).", "search of the defect's forms with the learned potential PET-MAD, 2 runs (194 atoms): 481 to 521 s each on 16 vCPUs (AMD EPYC).", "r²SCAN single point with a search for lower states in our DFT code, 3 runs (193 to 194 atoms): 159 to 200 s each on 16 vCPUs (AMD EPYC).", "r²SCAN rough single points on the proposed forms in our DFT code, 7 runs (194 atoms): 140 to 300 s each on 16 vCPUs (AMD EPYC 9755, Intel Xeon).", "relaxations with a learned potential, and not DFT, 4 runs (194 atoms): 8 to 21 s each on one shared H100.", "HSE06 relaxation in our DFT code, 4 runs (193 to 194 atoms): 260 to 402 s each on 32 vCPUs (AMD EPYC, AMD EPYC 9755).", "HSE06 single point with a search for lower states in our DFT code (193 atoms): 48 s on one H200.", "HSE06 single point with a search for lower states in our DFT code, 2 runs (194 atoms): 772 to 1,097 s each on 32 vCPUs (AMD EPYC, Intel Xeon).", "HISS single point with a search for lower states in our DFT code, 2 runs (194 atoms): 901 to 1,074 s each on 32 vCPUs (AMD EPYC).", "HISS single point with a search for lower states in our DFT code (193 atoms): 60 s on one H200.", "TASK single point with a search for lower states in our DFT code, 3 runs (193 to 194 atoms): 150 to 837 s each on 16 vCPUs (AMD EPYC, Intel Xeon).", "HSE06 relaxation in our DFT code (386 atoms): 55 s on one H200.", "HSE06 relaxation in our DFT code, 2 runs (387 atoms): 57 to 73 s each on one H100."]}